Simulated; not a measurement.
{"formula": "NaNbO3", "space_group": "Pna2_1", "property": "spin–orbit splittings at the band edges", "method": {"name": "r²SCAN with spin–orbit coupling", "program": "dft", "known_error": "In our tests on 11 semiconductors with no atom heavier than tellurium, r²SCAN's split-off energies were typically 5% under the measured ones (in Carrier and Wei, arXiv:cond-mat/0403409), while its gaps are usually too narrow, and its spin splittings have had only one test against measurement (Sakano et al., arXiv:1205.3005)."}, "notes": ["The bands, and so the gap, were made self-consistent with spin–orbit coupling, with no atom moved.", "Coordinates of k are in the reciprocal axes of the conventional cell.", "The remaining notes are on the crystal's structure and ground state.", "The gap in r²SCAN is typically 20 to 30% too narrow, by our tests."], "values": {"r²SCAN_gap_without_the_coupling_eV": 2.92, "r²SCAN_gap_with_the_coupling_eV": 2.92, "valence_top_at": "near k = (0, 0, 0.33)", "conduction_bottom_at": "Γ", "valence_spin_splitting_meV": 0, "conduction_spin_splitting_meV": 0, "conduction_spin_splitting_coefficient_α_eV_Å": 0.06}, "measured": ["Measured on NaNbO3 (Pbcm): band gap 3.26 eV.", "Measured on NaNbO3 (orthorhombic perovskite, Pbcm): band gap 3.45 eV."], "structure": {"cell": {"a": 5.516, "b": 5.442, "c": 7.889}, "sites": [["Na", "4a", 0.0254, 0.0064, 0], ["Nb", "4a", 0.0085, 0.4973, 0.2492], ["O", "4a", 0.0149, 0.4277, 0.4806], ["O", "4a", 0.2031, 0.7915, 0.2659], ["O", "4a", 0.224, 0.7837, 0.6927]], "relaxed_in": "r²SCAN", "starting_structure": "a calculated one from the Materials Project"}, "ground_state": {"method": "r²SCAN", "program": "dft", "energy_above_hull_meV_per_atom": 0, "magnetic_order": "none"}, "notes_on_the_results": {"notes": ["Without the coupling, neither edge is a threefold level that lies clear of the other bands, so no split-off energy is given.", "Spins at the valence edge: the band's two branches lie within 1 meV of each other. The edge lies 0.133 Å⁻¹ from the zone-boundary point k = (0, 0, 0.5), where time reversal makes them meet, and 3.7 meV higher than the band there. That is more than the splitting, so the edge has been moved by something else, and no linear coefficient describes it.", "Spins at the conduction edge: the band's two branches lie within 1 meV of each other. Near Γ they part by 2αk, with a linear coefficient α of 0.06 eV Å across [0 0 1] and next to nothing along it. The spins turn the opposite way to k as k goes round the point, in Dresselhaus's pattern. Their component along any one axis makes up at most 53% of their squared length, with each direction of k weighted by its splitting squared. Rashba's pattern makes up 0% of the spins' squared length, with the same weights."]}, "run_times": {"this_property": ["r²SCAN+SOC single point with band energies (20 atoms, 36 k-points, with a search for the band edges over many further k-points): 56 s on 16 vCPUs (AMD EPYC)."]}}